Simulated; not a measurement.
{"formula": "RbAgLaCl5", "space_group": "C2/c", "property": "effective masses", "method": {"name": "r²SCAN+rVV10 without spin–orbit coupling or phonons, as the bare bands' conductivity masses, averaged over each edge's carriers at 300 K", "program": "The DFT code and BoltzTraP2 26.3.1"}, "notes": ["A carrier's mass is the harmonic mean over directions.", "The distance to the next band is the least at one k-point, among the states within 0.1 eV of the edge.", "A density-of-states mass gives the effective density of states at 300 K, and can lie under the conductivity mass where a band isn't parabolic.", "Values are capped at 50 mₑ. A heavier mass is only rough, and the interpolation's noise can make it far too light.", "The remaining notes are on the crystal's structure and ground state.", "r²SCAN+rVV10 puts Cu's and Ag's filled d levels too high, so such a compound's gap is typically 1 to 2 eV too narrow, and can close."], "caution": "Some of these results are doubtful; see the notes after them.", "values": {"electron_mass_mₑ": "over 50", "electron_masses_by_direction_mₑ": {"at 4° from c": 32, "at 4° from the normal to the bc plane": "over 50", "along b": "over 50"}, "electron_density_of_states_mass_mₑ": 19, "effective_density_of_conduction_states_at_300_K_per_cm3": 2.1e+21, "conduction_bottom_at": "Γ", "distance_to_the_next_conduction_band_eV": 0.0, "hole_mass_mₑ": 7.4, "hole_masses_by_direction_mₑ": {"at 3° from the normal to the bc plane": 4.8, "along b": 9.6, "at 3° from c": 11}, "hole_density_of_states_mass_mₑ": 5.2, "effective_density_of_valence_states_at_300_K_per_cm3": 2.9e+20, "valence_top_at": "Γ", "distance_to_the_next_valence_band_eV": 0.0}, "structure": {"cell": {"a": 8.652, "b": 12.386, "c": 9.973, "beta": 107.21}, "sites": [["Rb", "4e", 0, 0.3655, 0.25], ["Ag", "4e", 0, 0.6706, 0.25], ["La", "4a", 0, 0, 0], ["Cl", "4e", 0, 0.1018, 0.25], ["Cl", "8f", 0.1267, 0.1953, 0.6151], ["Cl", "8f", 0.1814, 0.4321, 0.9633]], "relaxed_in": "r²SCAN+rVV10", "starting_structure": "a calculated one from the Alexandria database"}, "ground_state": {"method": "r²SCAN+rVV10", "program": "dft", "energy_above_hull_meV_per_atom": 104, "magnetic_order": "none"}, "notes_on_the_results": {"notes": ["Electrons, whose edge lies at Γ: 31.8 mₑ at 4° from c, 170 at 4° from the normal to the bc plane and 220 along b, with a harmonic mean of 71. Their density-of-states mass, with all bands and valleys, is 19.0 mₑ. At the edge's own wavevector, the next band lies 0.04 eV higher. Among the states within 0.1 eV of the edge, that vertical distance falls to zero."], "on_the_method": {"known_error": "We have no test on bands as narrow as its electrons' and holes', whose masses depend strongly on the functional, and whose real carriers often hop as small polarons."}}, "run_times": {"this_property": ["r²SCAN+rVV10 single point with band energies, 5 runs (16 atoms, 18 k-points): from 12 s (bands at 54 k-points) to 71 s (bands at 320 k-points) on 16 vCPUs (Intel Xeon), summing to 2.7 min.", "BoltzTraP2, band interpolation and Boltzmann transport (16 atoms, 21 bands, 285 irreducible k-points): 6 s on 4 vCPUs (AMD EPYC).", "Together these used 43 vCPU-minutes."]}}